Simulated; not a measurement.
{"formula": "Cd7ZnTe8", "space_group": "F-43m", "property": "self-trapping of a carrier as a small polaron", "of": {"carrier": "electron"}, "method": {"name": "r²SCAN+rVV10 supercell at one k-point, searched from several distortions in PBEsol, with the carrier's self-interaction avoided by taking its energy from an orbital of the distorted, neutral cell and its forces from a run with a twentieth of it", "program": "VASP 6.6.1, with our DFT code for the permittivities", "known_error": "In 34 cases in oxides and halides, of which only three were free holes, it agreed with measurement on whether a carrier traps itself."}, "notes": ["A starting distortion around a single atom was calculated for Cd, and for no other element.", "Only a few of the crystal's bonds and sites were distorted, so a trap elsewhere isn't ruled out.", "The values leave out spin–orbit coupling.", "The remaining notes are on the crystal's structure and ground state.", "Without spin–orbit coupling, a narrow gap in r²SCAN+rVV10 of a compound of Sb, Te, Hg or Tl can be too wide as well as too narrow.", "With spin–orbit coupling a gap in r²SCAN+rVV10 is usually too narrow, so it needn't be nearer the real one than the gap without."], "caution": "The crystal's structure or ground state is in some doubt; see the notes after the results.", "values": {"trapping_energy_eV": 0.0}, "structure": {"cell": {"a": 12.924}, "sites": [["Cd", "4a", 0, 0, 0], ["Cd", "24g", 0.0015, 0.25, 0.25], ["Zn", "4b", 0.5, 0.5, 0.5], ["Te", "16e", 0.3804, 0.3804, 0.3804], ["Te", "16e", 0.8749, 0.8749, 0.8749]], "relaxed_in": "r²SCAN+rVV10", "starting_structure": "an ordered model of a disordered alloy, made by putting other elements into a structure from the Materials Project or the Crystallography Open Database and relaxing it with the learned potential PET-OMat"}, "ground_state": {"method": "r²SCAN+rVV10", "program": "our DFT code", "energy_above_hull_meV_per_atom": 7, "magnetic_order": "none"}, "notes_on_the_results": {"notes": ["The supercell has 64 atoms, and its images lie 12.9 Å apart. In that cell, at one mean-value k-point, away from Γ, VASP relaxed two starting distortions with PBEsol, in which none bound the electron, and then the likeliest of them with r²SCAN+rVV10. In r²SCAN+rVV10, at that k-point, the undistorted cell's lowest empty orbital is 50% on Te, 33% on Cd and 17% on Zn, counting only what lies within spheres about the atoms, which would miss much of it if it is s-like.", "No self-trapped electron was found. From the likeliest starting structure it spread too far to count as localised in both functionals, even when the forces that it exerts on the atoms were artificially increased. So the trapping energy is given as 0. A large polaron, wider than the cell, isn't ruled out.", "The remaining notes are on the crystal's structure and ground state.", "The ground state's band edges weren't searched for again with spin–orbit coupling, so its gap with that may be too wide."]}, "run_times": {"this_property": ["Our DFT code, r²SCAN single point, 2 runs (16 atoms): 9 s (16 k-points) and 15 s (4×4×4 k-mesh) on 4 vCPUs (AMD EPYC).", "Our DFT code, r²SCAN single point with band energies, 2 runs (16 atoms, 16 k-points): 8 s (bands at 2 k-points) and 26 s (bands at 22 k-points) on 4 vCPUs (AMD EPYC).", "Our DFT code, r²SCAN DFPT Γ-point phonons, permittivity and Born charges with their ground state (16 atoms, 4×4×4 k-mesh, 4×4×4 k-mesh for the density and further k-points of its own for the field's response): 3.0 min on 16 vCPUs (AMD EPYC)."]}}